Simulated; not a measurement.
{"formula": "Cs3RbZn2F9", "space_group": "P-3m1", "property": "band gap", "method": {"name": "HSE06, without phonons or spin–orbit coupling", "program": "dft", "known_error": "In our tests HSE06 and r²SCAN disagreed on which magnets are half-metals, as on Co₂MnSi and Co₂FeSi, and we have no test of one spin's gap against measurement."}, "notes": ["HSE06 exaggerates a metal's splitting of the spins, and can make a half-metal of one that really has no such gap, or no moments.", "The calculation keeps the crystal's symmetry, so it could miss a gap that needs orbitals or charges to order, or atoms to pair.", "The remaining notes are on the crystal's structure and ground state.", "Without a U, r²SCAN can turn an insulating oxide or halide with moments into a metal.", "r²SCAN can give a metal moments that are too large, or that the real one lacks, and can choose the wrong order."], "caution": "The crystal's structure or ground state is in some doubt; see the notes after the results.", "values": {"band_gap_eV": 0.0, "gap_of_one_spin_eV": 7.65, "sizes_of_the_largest_moments_within_atomic_spheres_μB": {"Zn": 0.12, "F": 0.1}}, "structure": {"cell": {"a": 6.213, "c": 7.902}, "sites": [["Cs", "1a", 0, 0, 0], ["Cs", "2d", "1/3", "2/3", 0.3331], ["Rb", "1b", 0, 0, 0.5], ["Zn", "2d", "1/3", "2/3", 0.8577], ["F", "3e", 0.5, 0, 0], ["F", "6i", 0.187, 0.813, 0.7151]], "relaxed_in": "r²SCAN", "starting_structure": "a calculated one from the Alexandria database"}, "ground_state": {"method": "r²SCAN", "program": "dft", "energy_above_hull_meV_per_atom": 27, "band_gap_eV": 0.0, "magnetic_order": "ferromagnetic", "kind_of_order_is_decided_in_this_method": false}, "notes_on_the_results": {"notes": ["It is a half-metal in HSE06: the majority spin has a gap of 7.65 eV, with the Fermi level about 0.8 eV above the gap's lower edge.", "In r²SCAN it is a half-metal too.", "The remaining notes are on the crystal's structure and ground state.", "The magnetic order is undecided, since a rougher run with opposed spins, which are slight within the atomic spheres, ended near or below parallel spins and wasn't followed up.", "The ground state's Fermi level lies about 0.2 eV below a gap of about 5.7 eV, with 1 hole between them for every 15 atoms."]}, "run_times": {"this_property": ["HSE06 single point with band energies (15 atoms, 72 k-points, bands at 4 k-points, spin-polarised): 3.2 min on 16 vCPUs (Intel Xeon)."]}}